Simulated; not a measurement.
{"formula": "CsRb2CdF5", "space_group": "Immm", "property": "Bader charges", "method": {"name": "r²SCAN, with Bader's analysis of the density", "program": "our DFT code", "known_error": "In our tests on over 100 crystals, our DFT code's and VASP's mean charges of an element differed by 0.01 e in the median, and by about 0.3 e at most, in perchlorates, where our DFT code's match a calculation with all the electrons."}, "notes": ["A Bader charge is not an oxidation state: in a salt it's usually smaller, and in an alloy it also counts how the atoms share the space.", "Our own script averages the atoms' charges, and gives any maximum of the density on a bond between two like atoms of a non-metal or metalloid to those atoms.", "The remaining notes are on the crystal's structure and ground state.", "The gap of a halide in r²SCAN is typically 25 to 35% too narrow, by our tests."], "values": {"mean_charges_e": {"Cs": 0.91, "Rb": 0.89, "Cd": 1.46, "F": -0.83}, "mean_basin_volumes_Å3": {"Cs": 36.1, "Rb": 25.8, "Cd": 13.7, "F": 16.5}}, "structure": {"cell": {"a": 4.397, "b": 6.518, "c": 13.11}, "sites": [["Cs", "2a", 0, 0, 0], ["Rb", "4j", 0.5, 0, 0.2866], ["Cd", "2c", 0.5, 0.5, 0], ["F", "2d", 0.5, 0, 0.5], ["F", "8l", 0, 0.2343, 0.3752]], "relaxed_in": "r²SCAN", "starting_structure": "a calculated one from the Alexandria database"}, "ground_state": {"method": "r²SCAN", "program": "our DFT code", "energy_above_hull_meV_per_atom": 3, "magnetic_order": "none"}, "run_times": {"this_property": ["Our DFT code, r²SCAN single point with Bader charges (9 atoms, 192 k-points): 21 s on 4 vCPUs (Intel Xeon)."]}}